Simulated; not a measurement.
{"formula": "CaPt2Zn5", "space_group": "Immm", "property": "optical response and colour of a metal", "method": {"name": "r²SCAN", "program": "dft", "known_error": "In our tests on 21 metals, its reflectance near 633 nm missed the measured one by 4 percentage points in the median, but by 19 to 28 in copper, TiN and AuAl₂, and in an earlier test by 38 in VN."}, "notes": ["The spectrum is that of independent particles, without local fields or spin–orbit coupling. The free electrons' damping isn't calculated, but taken as 0.1 eV. The transitions between bands are smeared by 0.1 eV, and their lifetimes, which would smooth peaks and dips, are left out.", "A reflectance is a flat surface's at normal incidence, and the colour is that of its mirror reflection in daylight. They and ε are means over polarisations. The film is free-standing and has that mean ε, and the sunlight is AM1.5G. The sphere is far smaller than the wavelength, and a value for a range is a mean over photon energy.", "The lowest plasmon is taken as the first energy at which ε₁ rises through zero with an ε₂ under 2, or under 5 if that zero is sharp. The strongest peak of energy loss can lie far higher. Over 8 eV ε₁ often grazes zero, so the plasmon can be many eV wide, and another zero could have counted. Its energy hasn't been tested against measurement."], "structure": {"cell": {"a": 3.893, "b": 7.413, "c": 9.779}, "sites": [["Ca", "2a", 0, 0, 0], ["Pt", "4j", 0.5, 0, 0.2456], ["Zn", "2d", 0.5, 0, 0.5], ["Zn", "8l", 0, 0.1869, 0.3534]], "relaxed_in": "r²SCAN", "starting_structure": "a calculated one from the Alexandria database"}, "values": {"unscreened_plasma_energy_of_free_electrons_eV": 5.84, "least_unscreened_plasma_energy_over_polarisations_eV": 5.72, "polarisation_of_plasmon_and_onset": "none, as they are those of the mean ε", "lowest_plasmon_eV": 11.03, "interband_onset_eV": null, "reflectance_percent": {"450 nm": 65, "550 nm": 73, "633 nm": 70, "650 nm": 71}, "permittivity_at_633_nm": {"ε1": -13, "ε2": 17}, "interband_ε2": {"0.5 eV": 78, "0.75 eV": 66, "1 eV": 39, "1.25 eV": 27, "1.5 eV": 22, "2 eV": 16, "3 eV": 6.8, "5 eV": 4.9}, "plasmonic_quality_−ε1/ε2_at_633_nm": 0.77, "colour_CIELAB": {"L*": 88, "a*": -4, "b*": 5, "C*": 6}, "sunlight_absorbed_by_an_opaque_piece_percent": 26, "daylight_through_a_10_nm_film_percent": 26, "width_of_hyperbolic_range_eV": 0.0, "absorption_of_a_small_sphere_in_water_um2_per_um3": {"400 to 700 nm": 21, "700 to 1350 nm": 3.6}, "mean_interband_ε2_from_800_to_2500_nm": 44}, "ground_state": {"method": "r²SCAN", "program": "dft", "energy_above_hull_meV_per_atom": 77, "magnetic_order": "none"}, "notes_on_the_results": {"notes": ["The free electrons' plasma energy is 5.84 eV (5.7 along a, 5.9 along b and 5.9 along c). The mean ε₁ first rises through zero at 6.90 eV, but with an ε₂ of 2.5 that is too damped to count as a plasmon. With such a loss a zero counts only if its width is under a fifth of its energy, and this one's width is 2.35 eV. The lowest zero that is sharp, or has little loss, is the plasmon at 11.03 eV. By axis, the lowest plasmons are: none under 8 eV (a zero at 6.72 eV is too damped) along a, 6.95 eV along b and none under 8 eV (a zero at 3.95 eV is too damped) along c.", "The mean ε₂ of the transitions between bands is already over 1 at 0.3 eV, the lowest energy that is looked at, so no onset is given. A clear window, in which it stays under 1 just above the plasmon, is looked for only where the plasmon lies under 5 eV.", "At 633 nm, by axis, ε is −7.2 + 23i along a, −17 + 16i along b and −15 + 12i along c. Depending on the polarisation, it reflects 62% along a, 74% along b and 75% along c, a contrast of 12 points by the unrounded values.", "The absorption of a small sphere of it in water has no strong, clear peak between 0.5 and 5 eV, but rises to 106 μm² per μm³ by 5 eV. The sphere's plasmon needs ε₁ near −3.5 and a small ε₂.", "From 7.24 eV to 7.48 eV, ε₁ is negative for one polarisation and positive for another, and that is the widest of several such stretches. But to count as hyperbolic it has to be larger in size than ε₂ in both, and no such range is 0.05 eV wide. Within that stretch it comes nearest at 7.36 eV, where ε is −0.12 + 3.3i along a, 0.45 + 2.5i along b and 0.02 + 3.3i along c."]}, "run_times": {"this_property": ["r²SCAN single point with independent-particle optics (8 atoms, 540 k-points, 270-point k-mesh for the optics, 112 bands, k·p interpolation between the k-points): 84 s on 4 vCPUs (AMD EPYC)."]}}